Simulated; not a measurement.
{"formula": "AgPb2Br5", "space_group": "C2/c", "property": "band gap under pressure", "method": {"name": "r²SCAN+rVV10, from cells of slightly less and more volume with the shape and atoms relaxed, at 0 K", "program": "dft", "known_error": "In our tests of r²SCAN on nine mostly stiff crystals without moments, the gap's dE/d ln V was on average 1.0 eV from the measured one and its dE/dP 7 meV per GPa, though a soft crystal's error per GPa can be many times that."}, "notes": ["The slopes leave out spin–orbit coupling, which can change them.", "The remaining notes are on the crystal's structure and ground state.", "r²SCAN+rVV10 puts Cu's and Ag's filled d levels too high, so such a compound's gap is typically 1 to 2 eV too narrow, and can close.", "With spin–orbit coupling a gap in r²SCAN+rVV10 is usually too narrow, so it needn't be nearer the real one than the gap without."], "caution": "Some of these results are doubtful; see the notes after them.", "values": {"gap_slope_with_pressure_meV_per_GPa": null, "gap_slope_with_log_volume_eV": null, "least_direct_gap_slope_with_log_volume_eV": null, "hydrostatic_bulk_modulus_GPa": 34.6}, "structure": {"cell": {"a": 16.569, "b": 7.035, "c": 7.978, "beta": 96.23}, "sites": [["Ag", "4c", 0.25, 0.25, 0], ["Pb", "8f", 0.1041, 0.231, 0.566], ["Br", "4e", 0, 0.0761, 0.25], ["Br", "8f", 0.0873, 0.3811, 0.9235], ["Br", "8f", 0.2212, 0.0876, 0.3176]], "relaxed_in": "r²SCAN+rVV10", "starting_structure": "a measured one from the Crystallography Open Database"}, "ground_state": {"method": "r²SCAN+rVV10", "program": "dft", "energy_above_hull_meV_per_atom": 0, "band_gap_eV": 2.31, "band_gap_with_spin_orbit_eV": 1.71, "magnetic_order": "none"}, "notes_on_the_results": {"notes": ["With 2% less and more volume (steps of 0.02 in ln V), and the shape and atoms relaxed, the pressure changes by +0.73 and −0.66 GPa, which is a bulk modulus of 34.6 GPa. Each 1% of volume changes a by 0.27%, b by 0.60% and c by 0.12%, and the angles too.", "The r²SCAN+rVV10 gap changes by −16 meV when squeezed and by +25 meV when stretched. Those make no single slope. The squeezed side alone gives a dE/d ln V of 0.80 eV and the stretched side 1.23, and neither counts as a result.", "The least direct gap changes by −16 meV when squeezed and by +25 meV when stretched. Those make no single slope. The squeezed side alone gives a dE/d ln V of 0.80 eV and the stretched side 1.23, and neither counts as a result."]}, "run_times": {"this_property": ["r²SCAN+rVV10 relaxation in a fixed cell, 9 runs (16 atoms, 100 k-points): from 15 s (2 steps) to 45 s (5 steps) on 16 vCPUs (Intel Xeon), summing to 4.8 min.", "r²SCAN+rVV10 single point with band energies, 3 runs (16 atoms, 30 k-points): from 9 s to 16 s (both of those: bands at 32 k-points) on 16 vCPUs (Intel Xeon), summing to 40 s.", "Together these used 88 vCPU-minutes."]}}